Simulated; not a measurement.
{"formula": "LaScAgAl", "space_group": "F-43m", "property": "relaxed structure and formation energy", "method": {"name": "r²SCAN", "program": "dft", "known_error": "On alloys and other crystals with few anions or none in our tests, it missed measured formation enthalpies by 0.05 eV per atom and volumes by 1.5% on average. Its competing phases and elements may have used any of our builds. Put on one zero, their energies agreed within 0.13 meV per atom in nine of ten, but about one magnetic run in fifty ended in another state."}, "notes": ["A learned potential took the relaxation's first steps, and DFT finished it. No distortion of lower symmetry was looked for, except any that an order of spins or orbitals brings, so the crystal may be unstable against one.", "The hull is built from a list of measured and predicted phases of these elements, in the same method. Most of those were relaxed by a learned potential and then loosely by DFT, which in a few left the potential's cell as it was.", "In our tests the cohesive energies of 22 transition metals missed by 0.4 eV per atom on average, and a compound carries its elements' errors in proportion.", "The states at the Fermi level are averaged over about 0.1 eV.", "The formation energy is relative to double hcp La, hcp Sc (ferromagnetic in r²SCAN, unlike the real metal; the moments lower that metal by about 40 meV per Sc atom), fcc Ag and fcc Al.", "Our list of phases has no other structure of this formula, so none was compared."], "structure": {"cell": {"a": 7.293}, "sites": [["La", "4a", 0, 0, 0], ["Sc", "4b", 0.5, 0.5, 0.5], ["Ag", "4c", 0.25, 0.25, 0.25], ["Al", "4d", 0.75, 0.75, 0.75]], "relaxed_in": "r²SCAN", "before_relaxation": {"source": "a calculated one from the Alexandria database", "space_group": "F-43m", "cell": {"a": 7.302}, "sites": [["La", "4a", 0, 0, 0], ["Sc", "4b", 0.5, 0.5, 0.5], ["Ag", "4c", 0.25, 0.25, 0.25], ["Al", "4d", 0.75, 0.75, 0.75]]}}, "values": {"formation_energy_eV_per_atom": -0.275, "energy_above_hull_meV_per_atom": 98, "cohesive_energy_eV_per_atom": 3.88, "band_gap_eV": 0.0, "states_at_fermi_level_per_eV_per_atom": 0.81, "unenhanced_sommerfeld_coefficient_mJ_per_K2_per_mol_of_atoms": 1.91, "density_g_per_cm3": 5.46, "volume_Å3_per_atom": 24.24, "magnetic_order": "none", "dimensions_of_bonding": 3, "is_polar": false, "nearest_neighbours_Å": {"La–Ag": 3.16, "La–Al": 3.16, "Sc–Ag": 3.16}, "neighbours": {"La": "4 Ag at 3.16 Å, 4 Al at 3.16 Å and 6 Sc at 3.65 Å", "Sc": "4 Ag at 3.16 Å, 4 Al at 3.16 Å and 6 La at 3.65 Å", "Ag": "4 La at 3.16 Å and 4 Sc at 3.16 Å", "Al": "4 La at 3.16 Å and 4 Sc at 3.16 Å"}, "shortest_distances_of_other_pairs_Å": {"Ag–Al": 3.65}, "lowest_mixture_of_other_formulas": [{"formula": "LaAg", "space_group": "Pnma", "share_of_atoms": 0.5, "formation_energy_eV_per_atom": -0.268, "structure_is_by_analogy": true}, {"formula": "ScAl", "space_group": "Pbam", "share_of_atoms": 0.5, "formation_energy_eV_per_atom": -0.479, "structure_is_from": "OQMD"}], "energy_above_that_mixture_meV_per_atom": 98}, "notes_on_the_results": {"notes": ["No lower state came from starting with parallel or opposed spins."]}, "run_times": {"relaxation_and_ground_state": ["The learned potential PET-MAD, first guess at the structure, which DFT may not use (4 atoms): 11 s on 4 vCPUs (AMD EPYC).", "r²SCAN single point, 9 runs: from 5 s (4 atoms, 432 k-points, light settings) to 30 s (8 atoms, 256 k-points, spin-polarised, light settings) on 4 vCPUs (Intel Xeon), summing to 1.9 min.", "r²SCAN relaxation, 2 runs (4 atoms): 10 s (432 k-points, 4 steps) and 19 s (13×13×13 k-mesh, 3 steps) on 4 vCPUs (Intel Xeon).", "r²SCAN single point with band energies (4 atoms, 8×8×8 k-mesh, bands at 96 k-points): 13 s on 4 vCPUs (Intel Xeon).", "Together these used 11 vCPU-minutes."]}}